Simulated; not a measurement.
{"formula": "Nd(SeO3)Cl", "space_group": "Pnma", "property": "band gap", "method": {"name": "HSE06, without phonons or spin–orbit coupling", "program": "our DFT code", "known_error": "In our tests on crystals other than halides to which it gave 4 to 6 eV, HSE06 missed 14 measured band gaps by 0.4 eV on average, nearly always too narrow, and 28 edges of absorption by as much, either way."}, "notes": ["HSE06's band edges were sought on its k-mesh, at points where the ground state's bands lie at or near their edges, and where its own levels pointed to a narrower gap. So a place that symmetry doesn't fix is usually taken from those bands, and is only rough.", "Real 4f levels can lie within the gap, and absorb light below it.", "Coordinates of k are in the reciprocal axes of the conventional cell.", "The remaining notes are on the crystal's structure and ground state.", "Nd is calculated as trivalent, with its 4f electrons held in the core, so their moment and levels are left out. Its PAW file is pslibrary's, regenerated with an added f projector that was set by agreement with VASP."], "caution": "The crystal's structure or ground state is in some doubt; see the notes after the results.", "structure": {"cell": {"a": 11.212, "b": 5.354, "c": 13.582}, "sites": [["Nd", "4c", 0.0702, 0.25, 0.0999], ["Nd", "4c", 0.4274, 0.25, 0.1448], ["Se", "4c", 0.1539, 0.25, 0.8169], ["Se", "4c", 0.2609, 0.25, 0.5298], ["Cl", "4c", 0.1674, 0.25, 0.2985], ["Cl", "4c", 0.4814, 0.25, 0.9305], ["O", "4c", 0.1581, 0.25, 0.9398], ["O", "4c", 0.4149, 0.25, 0.5277], ["O", "8d", 0.0589, 0.0031, 0.7929], ["O", "8d", 0.2439, 0.0055, 0.6093]], "relaxed_in": "r²SCAN", "starting_structure": "a measured one from the Crystallography Open Database"}, "values": {"band_gap_eV": 5.67, "gap_type": "indirect", "valence_top_at": "near k = (0, 0.4, 0)", "conduction_bottom_at": "Γ", "least_direct_gap_eV": 5.71, "least_direct_gap_at": "Γ"}, "ground_state": {"method": "r²SCAN", "program": "our DFT code", "energy_above_hull_meV_per_atom": 0, "band_gap_eV": 4.74, "magnetic_order_without_4f_moments": "none"}, "notes_on_the_results": {"notes": ["The remaining notes are on the crystal's structure and ground state.", "Learned potentials relaxed some other structures of this formula and put them higher, and DFT didn't calculate them, so one may still be lower."]}, "run_times": {"this_property": ["Our DFT code, HSE06 single point with band energies (48 atoms, 8 k-points, bands at 6 k-points): 7.8 min on 32 vCPUs (AMD EPYC)."]}}